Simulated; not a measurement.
{"formula": "AgP3O9", "space_group": "C222_1", "property": "band gap", "method": {"name": "HSE06, without phonons or spin–orbit coupling", "program": "dft", "known_error": "We have no test on such magnets, and in our tests on 44 magnetic insulators of 3d metals HSE06 missed the measured gap by 0.7 eV on average."}, "notes": ["Whether the gap is direct is judged in the zone of the magnetic cell, which is twice as large as the crystal's primitive cell and folds its bands.", "The remaining notes are on the crystal's structure and ground state.", "r²SCAN can choose the wrong magnetic order, or give one to a crystal that really has none."], "values": {"band_gap_eV": 1.58, "gap_type": "indirect, but nearly direct", "least_direct_gap_eV": 1.6, "sizes_of_the_largest_moments_within_atomic_spheres_μB": {"Ag": 0.86, "O": 0.14}}, "structure": {"cell": {"a": 9.382, "b": 9.817, "c": 6.907}, "sites": [["Ag", "4a", 0.2106, 0, 0], ["P", "4a", 0.7165, 0, 0], ["P", "8c", 0.0067, 0.2907, 0.4634], ["O", "4b", 0, 0.3503, 0.25], ["O", "8c", 0.0323, 0.1447, 0.0232], ["O", "8c", 0.1094, 0.3822, 0.9345], ["O", "8c", 0.1527, 0.325, 0.5403], ["O", "8c", 0.2023, 0.034, 0.6802]], "relaxed_in": "r²SCAN", "starting_structure": "a calculated one from the Alexandria database"}, "ground_state": {"method": "r²SCAN", "program": "dft", "energy_above_hull_meV_per_atom": 70, "band_gap_eV": 0.62, "magnetic_order": "antiferromagnetic"}, "run_times": {"this_property": ["HSE06 single point with band energies (52 atoms, 16 k-points, bands at 6 k-points, spin-polarised): 1.7 min on 32 vCPUs (AMD EPYC)."]}}